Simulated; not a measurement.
{"formula": "Ti3NbIn2N2", "space_group": "P3m1", "property": "orbital make-up of the electronic states", "method": {"name": "r²SCAN, with Löwdin's projections of the states", "program": "our DFT code", "known_error": "In our tests on 61 crystals, our DFT code and VASP agreed within 0.05 eV on a centre and 1 point on a share nine times in ten, but another choice of orbitals often changes a share by 10 to 60% of itself, and typically moves a centre by 0.1 eV, or by 0.3 for an early metal's d and 0.7 for a metal's p."}, "notes": ["Our DFT code projects the states on free atoms' orbitals, made orthogonal by Löwdin's method, and our own script averages over energy, so counts and shares are approximate.", "A shell's centre is the mean energy of the middle 80% of its filled states, over all its element's atoms, and its marks are the means around their 10% and 90% points. Its count includes its share of the bonds, so a formally empty shell has one too.", "What a shell has below the lowest energy that is counted, as in the 2s bands of N, O and F, is left out, so its count can be short.", "Energies are from the Fermi level, and states are counted down to −12 eV, or −17 for In 5s. A shell may have gaps between its marks, so its centre is a mean and needn't be a level. Weight in a distant band can pull a mark far out, and the centre too.", "Densities of states are of both spins, and are converged to about 5%, except beside narrow peaks and in dips. Those at the Fermi level are averaged over about 0.1 eV, so beside a steep edge they take in its tail.", "The rest of the states lies in shells that aren't named, such as most elements' outer s, or in no orbital, as between the atoms. Most metals' empty p shells aren't projected on, so their neighbours' counts and shares take in part of that weight.", "These states are calculated without spin–orbit coupling, which would split In 5p."], "caution": "The crystal's structure or ground state is in some doubt; see the notes after the results.", "structure": {"cell": {"a": 3.085, "c": 14.154}, "sites": [["Ti", "1a", 0, 0, 0], ["Ti", "1a", 0, 0, 0.3374], ["Ti", "1b", "1/3", "2/3", 0.4939], ["Nb", "1b", "1/3", "2/3", 0.8346], ["In", "1a", 0, 0, 0.6623], ["In", "1b", "1/3", "2/3", 0.1689], ["N", "1c", "2/3", "1/3", 0.4154], ["N", "1c", "2/3", "1/3", 0.9263]], "relaxed_in": "r²SCAN", "starting_structure": "a calculated one, made by putting other elements into a structure from the Materials Project or the Crystallography Open Database and relaxing it with the learned potential PET-OMat"}, "values": {"filled_shells": {"Ti 3d": {"electrons_per_atom": 2.7, "centre_eV": -2.63, "lower_mark_eV": -6.2, "upper_mark_eV": -0.3}, "Nb 4d": {"electrons_per_atom": 4.0, "centre_eV": -2.97, "lower_mark_eV": -6.6, "upper_mark_eV": -0.6}, "In 5s": {"electrons_per_atom": 1.1, "centre_eV": -6.11, "lower_mark_eV": -9.3, "upper_mark_eV": -2.5}, "In 5p": {"electrons_per_atom": 2.3, "centre_eV": -3.43, "lower_mark_eV": -7.6, "upper_mark_eV": -1.4}, "N 2p": {"electrons_per_atom": 4.1, "centre_eV": -5.92, "lower_mark_eV": -7.0, "upper_mark_eV": -4.8}}, "states_at_the_fermi_level_per_eV_per_atom": 0.54, "mean_states_per_eV_per_atom_in_ranges_from_the_fermi_level": {"−1.5 to 0 eV": 0.39, "−0.3 to 0 eV": 0.48, "0 to 0.3 eV": 0.59, "0 to 1.5 eV": 0.76}, "shares_at_the_fermi_level_percent": {"Ti 3d": 68, "Nb 4d": 18, "In 5p": 7, "N 2p": 3, "In 5s": 1, "the rest": 4}, "states_at_the_fermi_level_per_eV_per_atom_of_its_element": {"Ti 3d": 0.98, "Nb 4d": 0.8, "In 5s": 0.012, "In 5p": 0.14, "N 2p": 0.057}}, "ground_state": {"method": "r²SCAN", "program": "our DFT code", "energy_above_hull_meV_per_atom": 36, "magnetic_order": "ferromagnetic", "kind_of_order_is_decided_in_this_method": false}, "notes_on_the_results": {"notes": ["Within 1.5 eV of the Fermi level the density of states, per eV and atom and averaged over about 0.1 eV, is highest (0.94) at +1.15 eV. Within 1.5 eV of the Fermi level it is lowest (0.22) at −0.60 eV.", "The remaining notes are on the crystal's structure and ground state.", "The magnetic order is undecided, since the lowest states are too close to rank with confidence. DFT often gives a metal weak moments that the real one lacks, so this one's may not be real."]}, "run_times": {"this_property": ["Our DFT code, r²SCAN single point with density of states (8 atoms, 507 k-points, 2,880-point k-mesh for the density of states, spin-polarised): 49 s on 16 vCPUs (AMD EPYC)."]}}